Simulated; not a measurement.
{"material": "amorphous HfTiO₄ on InAlAs₂", "family": "amorphous insulators on silicon, germanium and other cubic channels", "design": {"channel": "InAlAs2", "host": "Ti", "guest": "Hf", "share": 0.5, "nitrogen": 0}, "what": "one cell of amorphous HfTiO₄", "formula": "Hf17Ti17O68", "method": "Quenched from the melt with the learned potential PET-MAD, which also gave the vibrations, and relaxed with its cell in r²SCAN (our DFT code). The gap with vibrations is from one snapshot, so its difference from the gap at rest is noisy. A gap is at Γ. It passes over one filled level for every 20 anions, and up to as many empty ones that are spread over fewer than ten atoms. The optical permittivity is from r²SCAN in VASP.", "check_against_measurements": {"summary": "This method failed its check, against internal photoemission from one group on 12 channels and photoemission from seven groups on silicon. Between channels, a change in the insulator's conduction edge over the channel's valence edge was 0.68 eV off (root mean square), where 0.5 was allowed and predicting no change gives 0.70. A change of insulator was 0.69 eV off for electrons, against 0.64, and 0.87 for holes, against 0.92. Without silica, both were about twice as far off as predicting no change. Against internal photoemission, the conduction edges of insulators other than silica lay 0.5 eV too low on silicon, on average, and 0.5 eV too high on germanium. Barriers for holes were 0.7 eV too high on average, and Al₂O₃'s and HfO₂'s on silicon 0.9 to 2.3 eV too high. Nine of the alloy channels weren't compared, SiGe among them. The channel's gap, which the barrier for electrons subtracts, is unchecked, as are the density, the permittivity and the bonds.", "properties": {}}, "caveats": ["By our own rule, a cell is partly crystallised if its cations' strongest Bragg peak is over half a perfect crystal's. Glassy ones have 0.15 to 0.4 of it, and some lie between.", "The hybrid's gaps of these glasses can miss those of real films by about 2 eV either way. Silica's is 9.9 eV against a measured 8.9 (Afanas'ev and Stesmans, 2000)."], "quench_ps": 13.8, "partly_crystallised": false, "density_g_cm3": 6.104, "optical_permittivity_zz": 4.326, "gap_ev": {"r2scan": 3.407, "hse06": 4.622, "dielectric_dependent_pbe0": 5.206, "dielectric_dependent_pbe0_with_vibrations": 5.107}, "cations": {"Hf": {"anions_around": 6.412, "median_bond_angstrom": 2.108}, "Ti": {"anions_around": 5.471, "median_bond_angstrom": 1.937}}, "largest_force_left_ev_angstrom": 0.071, "structure_from_learned_potential": {"lattice_angstrom": [[11.059, 0.0, 0.0], [0.0, 11.059, 0.0], [0.0, 0.0, 11.059]], "sites_fractional": [["Hf", 0.0498, 0.4569, 0.4066], ["Hf", 0.6937, 0.9983, 0.9013], ["O", 0.4186, 0.5288, 0.5036], ["O", 0.248, 0.6749, 0.6618], ["Ti", 0.8608, 0.1281, 0.712], ["O", 0.9687, 0.8068, 0.3117], ["O", 0.4397, 0.594, 0.7939], ["Ti", 0.1863, 0.4643, 0.1951], ["O", 0.6036, 0.316, 0.1061], ["O", 0.6164, 0.8691, 0.0325], ["Hf", 0.3964, 0.3745, 0.4024], ["O", 0.8802, 0.0748, 0.8774], ["O", 0.333, 0.0603, 0.148], ["Ti", 0.8961, 0.4224, 0.6194], ["Ti", 0.9725, 0.8454, 0.6168], ["Hf", 0.7675, 0.2335, 0.1467], ["O", 0.8505, 0.7758, 0.5435], ["O", 0.2105, 0.6907, 0.9124], ["O", 0.289, 0.9883, 0.6152], ["O", 0.7968, 0.5574, 0.261], ["Hf", 0.5254, 0.7458, 0.3908], ["O", 0.4959, 0.7507, 0.5852], ["O", 0.999, 0.0702, 0.3827], ["O", 0.9545, 0.0056, 0.6514], ["O", 0.0514, 0.7541, 0.73], ["O", 0.5498, 0.4445, 0.3142], ["O", 0.1527, 0.1745, 0.6017], ["O", 0.2135, 0.3881, 0.3571], ["Hf", 0.2414, 0.9257, 0.0702], ["O", 0.3382, 0.3245, 0.5672], ["Ti", 0.1015, 0.5828, 0.6608], ["Ti", 0.4027, 0.6233, 0.6341], ["O", 0.0921, 0.2095, 0.8987], ["Ti", 0.3346, 0.1718, 0.6054], ["Ti", 0.7779, 0.7543, 0.0026], ["O", 0.3935, 0.3145, 0.2084], ["O", 0.3042, 0.225, 0.7744], ["O", 0.4771, 0.8649, 0.2374], ["O", 0.5346, 0.6488, 0.2208], ["Ti", 0.2037, 0.8062, 0.8048], ["Ti", 0.6224, 0.2384, 0.6191], ["O", 0.0132, 0.4076, 0.2253], ["O", 0.7011, 0.1236, 0.7585], ["O", 0.6724, 0.0878, 0.0697], ["Ti", 0.8972, 0.5055, 0.139], ["O", 0.8962, 0.6434, 0.0466], ["O", 0.0988, 0.8613, 0.509], ["O", 0.9366, 0.2776, 0.7183], ["O", 0.4106, 0.3823, 0.9654], ["O", 0.7753, 0.1506, 0.5513], ["Hf", 0.4576, 0.9254, 0.6476], ["O", 0.2197, 0.7774, 0.1728], ["Hf", 0.1566, 0.0329, 0.4787], ["Ti", 0.646, 0.9382, 0.1897], ["O", 0.0671, 0.9785, 0.1037], ["O", 0.1679, 0.942, 0.8991], ["Ti", 0.3883, 0.7161, 0.1665], ["O", 0.8068, 0.8818, 0.1364], ["O", 0.1747, 0.4604, 0.034], ["Hf", 0.937, 0.9693, 0.2299], ["O", 0.4309, 0.6128, 0.0233], ["O", 0.7332, 0.386, 0.596], ["O", 0.5557, 0.3227, 0.7441], ["O", 0.953, 0.2999, 0.4615], ["O", 0.4858, 0.1374, 0.9367], ["O", 0.3342, 0.54, 0.2062], ["O", 0.6606, 0.6259, 0.4453], ["Hf", 0.5038, 0.7525, 0.9021], ["Ti", 0.8595, 0.1777, 0.4115], ["Hf", 0.6978, 0.4446, 0.4178], ["O", 0.7904, 0.0742, 0.2791], ["O", 0.9377, 0.5458, 0.7115], ["O", 0.826, 0.3845, 0.0643], ["O", 0.3258, 0.1309, 0.4263], ["O", 0.3689, 0.831, 0.7814], ["O", 0.1934, 0.466, 0.7748], ["O", 0.0796, 0.4206, 0.5928], ["O", 0.4785, 0.9297, 0.4561], ["O", 0.578, 0.9024, 0.7951], ["O", 0.8771, 0.519, 0.4677], ["Hf", 0.4966, 0.4683, 0.1423], ["Hf", 0.1638, 0.7525, 0.3559], ["Hf", 0.2936, 0.5279, 0.9161], ["Ti", 0.0138, 0.0918, 0.9735], ["O", 0.6891, 0.8306, 0.3282], ["O", 0.9272, 0.1495, 0.101], ["O", 0.5418, 0.0785, 0.2585], ["O", 0.3427, 0.7193, 0.3618], ["O", 0.7706, 0.3001, 0.3185], ["O", 0.2329, 0.9389, 0.3391], ["Hf", 0.8174, 0.7066, 0.3797], ["Hf", 0.1301, 0.2932, 0.7387], ["O", 0.1082, 0.5943, 0.2727], ["O", 0.561, 0.2956, 0.479], ["Hf", 0.4774, 0.1768, 0.1185], ["O", 0.6599, 0.6648, 0.9349], ["Ti", 0.3985, 0.0046, 0.3303], ["Ti", 0.4461, 0.2681, 0.8511], ["O", 0.8105, 0.8592, 0.8848], ["O", 0.3891, 0.8285, 0.0252], ["O", 0.4942, 0.1116, 0.6365], ["O", 0.0963, 0.6223, 0.4953]]}, "structure_after_r2scan": {"lattice_angstrom": [[11.02, 0.366, 0.099], [0.366, 10.864, -0.218], [0.099, -0.218, 11.234]], "sites_fractional": [["Hf", 0.0232, 0.4699, 0.4211], ["Hf", 0.661, 0.9994, 0.894], ["O", 0.4857, 0.5004, 0.5225], ["O", 0.2491, 0.6083, 0.6503], ["Ti", 0.879, 0.105, 0.7012], ["O", 0.976, 0.8223, 0.2992], ["O", 0.4859, 0.5941, 0.767], ["Ti", 0.2036, 0.4417, 0.2336], ["O", 0.5977, 0.3214, 0.0985], ["O", 0.614, 0.866, 0.0313], ["Hf", 0.405, 0.3523, 0.4181], ["O", 0.9387, 0.0468, 0.8394], ["O", 0.3277, 0.0851, 0.141], ["Ti", 0.8799, 0.4229, 0.6434], ["Ti", 0.9935, 0.8036, 0.5848], ["Hf", 0.7614, 0.2464, 0.1561], ["O", 0.8444, 0.7986, 0.5239], ["O", 0.205, 0.692, 0.9138], ["O", 0.2877, 0.9927, 0.5978], ["O", 0.9005, 0.5669, 0.2945], ["Hf", 0.5233, 0.7522, 0.3715], ["O", 0.4845, 0.7449, 0.5569], ["O", 0.9936, 0.0738, 0.3721], ["O", 0.986, 0.9904, 0.61], ["O", 0.0561, 0.7619, 0.7338], ["O", 0.5392, 0.4354, 0.3173], ["O", 0.1536, 0.1845, 0.5932], ["O", 0.2272, 0.4142, 0.3954], ["Hf", 0.251, 0.9472, 0.0648], ["O", 0.3432, 0.3345, 0.5899], ["Ti", 0.0914, 0.5733, 0.6909], ["Ti", 0.4134, 0.6122, 0.6297], ["O", 0.0867, 0.2275, 0.9127], ["Ti", 0.3332, 0.1743, 0.5985], ["Ti", 0.7797, 0.7605, 0.9973], ["O", 0.3705, 0.3309, 0.2139], ["O", 0.2919, 0.2085, 0.7727], ["O", 0.4655, 0.873, 0.2232], ["O", 0.5344, 0.644, 0.2032], ["Ti", 0.1973, 0.812, 0.8124], ["Ti", 0.6279, 0.2246, 0.6286], ["O", 0.0519, 0.3827, 0.2513], ["O", 0.7177, 0.1077, 0.7626], ["O", 0.6609, 0.0914, 0.0667], ["Ti", 0.9489, 0.5062, 0.1369], ["O", 0.8936, 0.645, 0.0608], ["O", 0.1277, 0.8398, 0.4934], ["O", 0.9353, 0.2612, 0.7169], ["O", 0.3799, 0.3637, 0.9738], ["O", 0.7817, 0.1407, 0.5525], ["Hf", 0.4494, 0.9165, 0.6359], ["O", 0.2252, 0.7968, 0.1584], ["Hf", 0.1291, 0.0295, 0.4936], ["Ti", 0.6409, 0.9456, 0.1771], ["O", 0.0762, 0.9972, 0.1048], ["O", 0.1754, 0.9601, 0.9002], ["Ti", 0.3922, 0.7232, 0.1411], ["O", 0.8075, 0.8876, 0.1322], ["O", 0.1176, 0.4825, 0.0693], ["Hf", 0.9347, 0.9841, 0.2158], ["O", 0.4373, 0.6057, 0.0033], ["O", 0.7177, 0.3767, 0.6221], ["O", 0.5479, 0.3081, 0.7597], ["O", 0.9534, 0.3007, 0.4662], ["O", 0.4842, 0.1237, 0.9298], ["O", 0.3112, 0.553, 0.1552], ["O", 0.6694, 0.6318, 0.4091], ["Hf", 0.5119, 0.7304, 0.8847], ["Ti", 0.8551, 0.189, 0.4139], ["Hf", 0.6699, 0.449, 0.4533], ["O", 0.7878, 0.0968, 0.274], ["O", 0.9237, 0.5387, 0.7466], ["O", 0.8454, 0.3933, 0.1015], ["O", 0.3588, 0.1659, 0.4224], ["O", 0.3505, 0.8088, 0.7501], ["O", 0.1706, 0.4584, 0.8148], ["O", 0.0679, 0.4224, 0.6086], ["O", 0.4794, 0.9349, 0.4458], ["O", 0.5588, 0.8913, 0.7906], ["O", 0.8482, 0.5084, 0.5055], ["Hf", 0.488, 0.47, 0.1515], ["Hf", 0.1714, 0.7642, 0.327], ["Hf", 0.2545, 0.5218, 0.9665], ["Ti", 0.0218, 0.0952, 0.9646], ["O", 0.6808, 0.8397, 0.309], ["O", 0.9007, 0.1404, 0.0774], ["O", 0.5344, 0.0889, 0.2485], ["O", 0.3488, 0.7129, 0.3391], ["O", 0.7631, 0.3214, 0.3315], ["O", 0.2362, 0.9665, 0.3435], ["Hf", 0.8215, 0.7272, 0.3635], ["Hf", 0.121, 0.2925, 0.7488], ["O", 0.1279, 0.5927, 0.3065], ["O", 0.5723, 0.2729, 0.4866], ["Hf", 0.4723, 0.1828, 0.1076], ["O", 0.6756, 0.6632, 0.9242], ["Ti", 0.3959, 0.017, 0.3298], ["Ti", 0.4287, 0.2574, 0.847], ["O", 0.8008, 0.8723, 0.8867], ["O", 0.3896, 0.8308, 0.0039], ["O", 0.4928, 0.1024, 0.6418], ["O", 0.0374, 0.6355, 0.5364]]}, "run_times": ["r²SCAN and HSE06 on the channel's crystal in our DFT code (8 atoms): 322 s on 16 vCPUs (Intel Xeon).", "melt, quench and vibrations of the glass with PET-MAD, 6 runs (102 atoms): 2,140 to 2,190 s each on 4 vCPUs (AMD EPYC).", "r²SCAN relaxation of the glass in our DFT code, 6 runs (102 atoms): 198 to 529 s each on 16 vCPUs (AMD EPYC, Intel Xeon).", "levels of the glass in our DFT code, once with HSE06 and twice with dielectric-dependent PBE0, 6 runs (102 atoms): 435 to 1,007 s each on 16 vCPUs (AMD EPYC, Intel Xeon).", "melt and quench of the insulator on the channel with PET-MAD, 10 runs (238 atoms): 1,167 to 1,710 s each on 16 vCPUs (AMD EPYC).", "r²SCAN relaxation of the stack in our DFT code, 10 runs (238 atoms): 309 to 554 s each on 16 vCPUs (AMD EPYC, Intel Xeon)."]}